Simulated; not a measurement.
{"formula": "CaAl2O4", "space_group": "Pnma", "property": "Seebeck coefficient against doping and temperature", "of": {"carriers": "holes"}, "method": {"name": "Boltzmann equation at a constant relaxation time, on HSE06's bands with spin–orbit coupling, as our own script fitted them to its levels and r²SCAN's", "program": "The DFT code and BoltzTraP2 26.3.1", "known_error": "In our only tests with gaps over 1 eV in r²SCAN, on three oxides and TiCoSb, whose gaps reach 2.2 eV, it fell short of all 14 measured coefficients, typically by a third. Our checks add no k-points between the lines that a note describes, so a value can occasionally be off by several times what they show, above all where many bands cross near an edge, as in a supercell."}, "notes": ["Each mass is that of one parabolic band with as many holes and the same conductivity or Seebeck coefficient.", "The values without an axis are for grains of all orientations side by side.", "While one sign of carrier conducts, the coefficient depends on how the relaxation time changes with energy, and not on its length. The second set of values has scattering in proportion to the density of states, which in doped crystals missed measurements by more, nearly always falling short, and sometimes had the wrong sign.", "Doping only moves the Fermi level in the static crystal's bands, which is crude at 10²¹ per cm³. Phonon drag and polarons are left out, and whether the crystal can be so doped or so heated isn't calculated.", "The remaining notes are on the crystal's structure and ground state.", "The measured crystal that matches it was made under high pressure, and may be only metastable at normal pressure.", "A real form can lie above another if it is made at high pressure or temperature. DFT can also misrank two forms, as r²SCAN puts rutile above anatase, and hcp Co above bcc.", "The gap in r²SCAN is typically 20 to 30% too narrow, by our tests."], "caution": "Some of these results are doubtful; see the notes after them.", "values": {"net_doping_per_cm3": [1e+18, 1e+19, 1e+20, 1e+21], "seebeck_coefficient_microvolt_per_K": {"300 K": [617, 419, 229, 86], "600 K": [723, 525, 329, 153], "900 K": [785, 587, 390, 204]}, "seebeck_coefficient_with_scattering_by_density_of_states_microvolt_per_K": {"300 K": [555, 357, 166, 17], "600 K": [653, 455, 259, 86], "900 K": [716, 518, 321, 139]}, "seebeck_coefficient_by_axis_microvolt_per_K": {"a": {"300 K": [607, 409, 218, 70], "600 K": [697, 499, 302, 116], "900 K": [739, 541, 343, 147]}, "b": {"300 K": [686, 489, 298, 147], "600 K": [805, 607, 410, 221], "900 K": [856, 658, 460, 265]}, "c": {"300 K": [607, 409, 216, 44], "600 K": [709, 511, 316, 152], "900 K": [808, 609, 414, 242]}}, "conductivity_over_relaxation_time_1e18_per_ohm_m_s": {"300 K": [0.014, 0.13, 1.3, 8.4], "600 K": [0.0085, 0.085, 0.83, 6.6], "900 K": [0.0063, 0.063, 0.62, 5.5]}, "conductivity_over_relaxation_time_by_axis_1e18_per_ohm_m_s": {"a": {"300 K": [0.031, 0.3, 2.8, 17], "600 K": [0.017, 0.17, 1.6, 12], "900 K": [0.011, 0.11, 1.0, 8.3]}, "b": {"300 K": [0.005, 0.05, 0.51, 6.0], "600 K": [0.0059, 0.059, 0.6, 6.3], "900 K": [0.0063, 0.063, 0.63, 6.5]}, "c": {"300 K": [0.0049, 0.048, 0.45, 2.5], "600 K": [0.0027, 0.027, 0.26, 1.8], "900 K": [0.002, 0.02, 0.2, 1.7]}}, "fermi_level_below_the_valence_band_top_eV": {"300 K": [-0.13, -0.07, 0.0, 0.09], "600 K": [-0.32, -0.2, -0.08, 0.06], "900 K": [-0.54, -0.36, -0.18, 0.01]}, "conductivity_mass_in_electron_masses": {"300 K": [2.1, 2.1, 2.2, 3.4], "600 K": [3.3, 3.3, 3.4, 4.2], "900 K": [4.4, 4.5, 4.5, 5.1]}, "seebeck_mass_in_electron_masses": {"300 K": [2.6, 2.6, 2.6, 3.0], "600 K": [3.0, 3.0, 3.0, 3.1], "900 K": [3.2, 3.2, 3.2, 3.3]}, "highest_power_factor_over_relaxation_time_1e10_W_per_m_K2_s": {"300 K": 7.6, "600 K": 16, "900 K": 23}, "doping_at_that_power_factor_per_cm3": {"300 K": 3e+20, "600 K": 8e+20, "900 K": 1e+21}, "seebeck_coefficient_at_that_power_factor_microvolt_per_K": {"300 K": 154, "600 K": 168, "900 K": 204}, "gap_of_these_bands_eV": 6.75}, "structure": {"cell": {"a": 8.907, "b": 2.867, "c": 10.314}, "sites": [["Ca", "4c", 0.2421, 0.25, 0.1559], ["Al", "4c", 0.0617, 0.25, 0.3891], ["Al", "4c", 0.0814, 0.25, 0.8973], ["O", "4c", 0.0774, 0.25, 0.5719], ["O", "4c", 0.2968, 0.25, 0.8466], ["O", "4c", 0.3857, 0.25, 0.5196], ["O", "4c", 0.4738, 0.25, 0.2845]], "relaxed_in": "r²SCAN", "starting_structure": "a measured one from the Crystallography Open Database"}, "ground_state": {"method": "r²SCAN", "program": "dft", "energy_above_hull_meV_per_atom": 32, "magnetic_order": "none"}, "notes_on_the_results": {"notes": ["The bands are r²SCAN's, corrected by a fit to HSE06's own levels at 38 k-points. Near the edges the fit misses a point that is left out of it by about 5 meV, on average.", "The bands have a gap of 6.75 eV, against a gap of 5.47 eV in r²SCAN with spin–orbit coupling.", "Within 0.3 eV of their top, the valence bands have maxima at Γ (one valley) and at Γ (one valley, 0.28 eV lower).", "The sums count the calculated bands' states within 1.2 eV of the band edges, with BoltzTraP2's limit on the Fermi function's argument (fd._FD_XMAX) set to 60. For the second set, our script finds the mean squared velocity at each energy in bins of 0.005 meV, on up to eight randomly shifted k-meshes.", "BoltzTraP2 interpolated the bands from 361 k-points that symmetry leaves distinct, and misses further points near the edges by about 1 meV. The crystal's lattice planes lie up to 10.3 Å apart, so each k-point near a band edge was put on a line of 12 across the zone, at right angles to those planes. As a check, the sums were repeated with lines of half as many, and with a Fourier series that is smoother from one line to the next, each time with other random shifts. That changes the given tables of Seebeck coefficients and conductivities by 3% or less, with a coefficient's size taken as at least 86 μV/K and at most 500.", "The highest power factor is sought among the dopings of 10¹⁷ to 10²¹ per cm³ that give the coefficient the carriers' own sign, and leave the Fermi level within 0.5 eV of the gap. At 900 K it is still rising at one of those limits.", "The remaining notes are on the crystal's structure and ground state.", "The crystal lies 32 meV per atom above another structure of this formula, one from the Materials Project in space group P2_1/m."]}, "run_times": {"this_property": ["r²SCAN+SOC single point with band energies, 7 runs (28 atoms, 40 k-points): from 21 s (bands at 8 k-points) to 3.8 min (bands at 69 k-points) on 16 vCPUs, summing to 9.8 min.", "Gaussian-process model of a hybrid's correction to the bands, 3 runs: 2 s each on 4 vCPUs, summing to 6 s.", "HSE06+SOC single point with band energies, 2 runs (28 atoms, 12 k-points, light settings): 3.4 min (bands at 12 k-points) and 3.6 min (bands at 18 k-points) on 16 vCPUs (AMD EPYC).", "BoltzTraP2, band interpolation and Boltzmann transport, 3 runs (28 atoms, 22 bands): from 28 s (262 irreducible k-points) to 30 s (361 irreducible k-points) on 4 vCPUs (AMD EPYC), summing to 88 s.", "BoltzTraP2, band interpolation and search for valleys (28 atoms, 22 bands, 160 irreducible k-points): 3 s on 4 vCPUs (AMD EPYC).", "Together these used 4.6 vCPU-hours."]}}